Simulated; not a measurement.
{"formula": "LiAl(NH2)4", "space_group": "P2_1/c", "property": "point defect", "of": {"defect": "H vacancy", "site": ["H", "4e", 0.1023, 0.6953, 0.4274]}, "method": {"name": "HSE06 supercell at one k-point, with the atoms held where r²SCAN+rVV10 left them after a search in PBEsol, and corrected for its size", "program": "VASP 6.6.1, with our DFT code for the band gap and the permittivities, and pydefect 0.10.1 for the correction"}, "notes": ["The remaining notes are on the crystal's structure and ground state.", "The gap in r²SCAN+rVV10 is typically 20 to 30% too narrow, by our tests."], "caution": "Some of these results are doubtful; see the notes after them.", "structure": {"cell": {"a": 7.173, "b": 7.07, "c": 11.601, "beta": 126.99}, "sites": [["Li", "4e", 0.1507, 0.0384, 0.3772], ["Al", "4e", 0.3631, 0.7373, 0.3569], ["N", "4e", 0.2063, 0.5404, 0.2252], ["N", "4e", 0.2578, 0.7409, 0.969], ["N", "4e", 0.2618, 0.5381, 0.75], ["N", "4e", 0.3113, 0.2382, 0.017], ["H", "4e", 0.1023, 0.6953, 0.4274], ["H", "4e", 0.1421, 0.5592, 0.6422], ["H", "4e", 0.2088, 0.5474, 0.1385], ["H", "4e", 0.2368, 0.2498, 0.5686], ["H", "4e", 0.2461, 0.115, 0.9605], ["H", "4e", 0.2525, 0.0942, 0.7633], ["H", "4e", 0.3657, 0.7203, 0.5742], ["H", "4e", 0.3913, 0.038, 0.2605]], "relaxed_in": "r²SCAN+rVV10", "starting_structure": "a calculated one from the Open Quantum Materials Database"}, "values": {"stable_charges": null, "transition_levels": null}, "ground_state": {"method": "r²SCAN+rVV10", "program": "our DFT code", "energy_above_hull_meV_per_atom": 0, "magnetic_order": "none"}, "notes_on_the_results": {"notes": ["Charges from +1 to −1 were calculated, in a supercell of 112 atoms whose images lie 10.1 Å apart. There, at one mean-value k-point, away from Γ, VASP relaxed seven defect structures with PBEsol, and then, with r²SCAN+rVV10, the best at each charge that the defect held. A relaxation stops, often at its first step in the second functional, once it is predicted to gain under 4 meV more in the first or 8 meV in the second, and that gain is counted. One that runs out of steps may have up to 50 meV left. The size correction (after Kumagai and Oba) uses a static permittivity of 3.7 to 4.4 by axis. Of two sites it is on the one that is lowest at a charge of −1, by 0.06 eV in PBEsol. Its other charges were started only there, and on another site its levels may differ. Of the eight sites that H has, only three were calculated.", "VASP then ran HSE06 on three of the defect's structures and on the perfect cell, with the atoms held. Those are the states that were stable in r²SCAN or might become so, and the hybrid hasn't tested any other charge. The valence-band top is the perfect cell's highest level, moved by r²SCAN's step from its k-point to the true top, and the gap of 5.0 eV is HSE06's by our DFT code.", "Its levels in HSE06 aren't settled, since not every run finished soundly.", "Counting from the valence-band top, the study from r²SCAN+rVV10's energies, in the same gap, has (0/−1) at 2.98 eV.", "These further numbers aren't settled. By HSE06's own states, at 0 and −1, (0/−1) lies 1.96 eV below the conduction-band bottom.", "The remaining notes are on the crystal's structure and ground state.", "Learned potentials relaxed some other structures of this formula and put them higher, and DFT didn't calculate them, so one may still be lower."], "on_the_method": {"known_error": "This sort of defect wasn't checked systematically, but donors' levels deeper than 0.1 eV were 0.3 eV from measured ones on average, and anion vacancies' 0.5 eV."}}, "run_times": {"this_property": ["Our DFT code, r²SCAN single point, 2 runs (56 atoms): 7 s (96 k-points) and 12 s (24 k-points) on 16 vCPUs.", "Our DFT code, r²SCAN single point with band energies, 3 runs (56 atoms): from 5 s (24 k-points, bands at 5 k-points) to 14 s (48 k-points, bands at 4 k-points) on 16 vCPUs, summing to 28 s.", "Our DFT code, HSE06 single point (56 atoms, 12 k-points): 1.9 min on 16 vCPUs (Intel Xeon).", "Our DFT code, r²SCAN DFPT Γ-point phonons, permittivity and Born charges with their ground state (56 atoms, 24 k-points, further k-points of its own for the field's response): 1.9 min on 16 vCPUs (Intel Xeon).", "pydefect, finite-size charge corrections, 6 runs: 2 to 3 s each on 4 vCPUs (AMD EPYC), summing to 13 s.", "Its runs, timed or not, include those on the perfect crystal, and the semilocal search for the defect's structures."]}}